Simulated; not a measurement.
{"formula": "Li5Cu(PO4)(P2O7)", "space_group": "P-1", "property": "orbital make-up of the electronic states", "method": {"name": "r²SCAN+U (U = 3 eV on Cu), with Löwdin's projections of the states", "program": "our DFT code", "known_error": "In our tests on eleven compounds of Cr to Ni, VASP's U, which acts on other orbitals than our DFT code's, gave the d states 1 to 9 points more of the valence edge, in one made the lowest empty state another band's, and moved the d states' centre up by up to 0.4 eV and the anion's p down by up to 0.6 in the five where those were compared, while another choice of orbitals often changes a share by 10 to 60% of itself."}, "notes": ["Our DFT code projects the states on free atoms' orbitals, made orthogonal by Löwdin's method, and our own script averages over energy, so counts and shares are approximate.", "A shell's centre is the mean energy of the middle 80% of its filled states, over all its element's atoms, and its marks are the means around their 10% and 90% points. Its count includes its share of the bonds, so a formally empty shell has one too.", "What a shell has below the lowest energy that is counted, as in the 2s bands of N, O and F, is left out, so its count can be short.", "Energies are from the valence-band top, and states are counted down to −12 eV. A shell may have gaps between its marks, so its centre is a mean and needn't be a level. Weight in a distant band can pull a mark far out, and the centre too.", "The U lowers the filled states of the shell that it acts on and raises the empty ones, so these figures depend on its size.", "The shares of the highest filled and the lowest empty state are means over any states that are degenerate with them. Those within 0.3 eV can differ, since a flatter band nearby can outweigh that state.", "The rest of the states lies in shells that aren't named, such as most elements' outer s, or in no orbital, as between the atoms. Most metals' empty p shells aren't projected on, so their neighbours' counts and shares take in part of that weight.", "The remaining notes are on the crystal's structure and ground state.", "In our tests on ten oxides and oxychlorides of divalent Cu, the gap in r²SCAN with a U missed measured ones by 0.4 eV on average, and was from 1.0 too narrow to 0.4 too wide.", "r²SCAN+U can choose the wrong magnetic order, or give one to a crystal that really has none."], "caution": "The crystal's structure or ground state is in some doubt; see the notes after the results.", "values": {"filled_shells": {"Cu 3d": {"electrons_per_atom": 9.2, "centre_eV": -3.46, "lower_mark_eV": -5.7, "upper_mark_eV": -1.8}, "P 3p": {"electrons_per_atom": 1.1, "centre_eV": -5.25, "lower_mark_eV": -8.0, "upper_mark_eV": -2.8}, "O 2p": {"electrons_per_atom": 5.1, "centre_eV": -2.99, "lower_mark_eV": -6.4, "upper_mark_eV": -0.7}}, "shares_within_0.3_eV_of_the_valence_band_top_percent": {"O 2p": 92, "Cu 3d": 6, "the rest": 2}, "shares_within_0.3_eV_of_the_conduction_band_bottom_percent": {"Cu 3d": 66, "O 2p": 27, "P 3p": 1, "the rest": 5}, "shares_of_the_highest_filled_state_percent": {"O 2p": 83, "Cu 3d": 15, "the rest": 3}, "shares_of_the_lowest_empty_state_percent": {"Cu 3d": 68, "O 2p": 24, "P 3p": 2, "the rest": 6}, "other_spins_edge_below_the_valence_band_top_eV": 0.05, "other_spins_edge_above_the_conduction_band_bottom_eV": 3.06, "top_and_bottom_have_opposite_spins": true}, "structure": {"cell": {"a": 5.656, "b": 7.842, "c": 10.257, "alpha": 99.46, "beta": 99.37, "gamma": 92.75}, "sites": [["Li", "2i", 0.0231, 0.0169, 0.6355], ["Li", "2i", 0.0685, 0.5439, 0.7612], ["Li", "2i", 0.2544, 0.7156, 0.5789], ["Li", "2i", 0.3316, 0.3165, 0.0489], ["Li", "2i", 0.3958, 0.5467, 0.3177], ["Cu", "1a", 0, 0, 0], ["Cu", "1f", 0.5, 0, 0.5], ["P", "2i", 0.2369, 0.6721, 0.0597], ["P", "2i", 0.2393, 0.3282, 0.5071], ["P", "2i", 0.4419, -0.0008, 0.2148], ["O", "2i", 0.0147, 0.7774, 0.0531], ["O", "2i", 0.0421, 0.1919, 0.5184], ["O", "2i", 0.1895, 0.3861, 0.3715], ["O", "2i", 0.2124, 0.5336, 0.1449], ["O", "2i", 0.2701, 0.4838, 0.6237], ["O", "2i", 0.2931, 0.9799, 0.3241], ["O", "2i", 0.3092, 0.0925, 0.1084], ["O", "2i", 0.3097, 0.6069, 0.9266], ["O", "2i", 0.3062, 0.9246, 0.727], ["O", "2i", 0.4659, 0.8049, 0.1392], ["O", "2i", 0.4917, 0.249, 0.5273]], "relaxed_in": "r²SCAN+U (U = 3 eV on Cu)", "starting_structure": "a calculated one from the Alexandria database"}, "ground_state": {"method": "r²SCAN+U", "program": "our DFT code", "energy_above_hull_meV_per_atom": 35, "magnetic_order": "ferromagnetic", "kind_of_order_is_decided_in_this_method": false}, "notes_on_the_results": {"notes": ["The remaining notes are on the crystal's structure and ground state.", "The magnetic order is undecided, since the lowest states are too close to rank with confidence.", "The electrons with a U may settle in several states, and this is the lowest that a search found in this cell."]}, "run_times": {"this_property": ["Our DFT code, r²SCAN+U single point with density of states (40 atoms, 60 k-points, 480-point k-mesh for the density of states, spin-polarised): 13 min on 16 vCPUs (Intel Xeon)."]}}